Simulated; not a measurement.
{"title": "Electromigration barriers: the Si vacancy on reconstructed LaSi2(101)", "crystal": {"formula": "LaSi2", "structure": "ThSi2 type", "space group": "I4_1/amd (141)", "r²SCAN conventional cell's edges in Å, and its angles": [4.376, 4.376, 13.696, 90.0, 90.0, 90.0]}, "face": "A bare cut that is reconstructed in two of its own cells, with periods of 8.8 and 7.5 Å, at 0° and 73° to [010]. That is the lowest such form that was found, 0.13 J/m² under the relaxed ideal cut in r²SCAN, without spin. The learned potentials PET-MAD and PET-OMat, and our earlier runs of defects on this face, proposed such forms, and DFT relaxed the likely ones. A wider reconstruction, or another cut or composition, may be lower still. It has Si outermost. The face was chosen before that search, among relaxed ideal cuts. Of this plane's 6 cuts this was the lowest in r²SCAN, at the exact composition. Those cuts are all between whole layers. A face with only part of its top layer wasn't among them, and can be lower.", "method": "Plane-wave PAW DFT, in a periodic slab of 96 atoms, 10.1 Å thick, with its lowest layers held, about 15 Å of vacuum and a dipole correction, at the perfect crystal's lattice at 0 K, with no spin–orbit coupling or zero-point energy. The learned potential PET-MAD proposed the starting structures, and gives none of the values. Structures and vibrations are r²SCAN's, without spin, with 0.25 eV of Gaussian smearing and k-points about 0.24 Å⁻¹ apart. Energies are single points on an interpolated mesh that is twice as fine, extrapolated from 0.15 eV of smearing to none, each with a search for lower electronic and magnetic states at 0.37 Å⁻¹. PBEsol and RPBE take those structures, scaled to their own volumes of the crystal. The smooth cutoff's middle is 360 eV in r²SCAN and 360 eV in the others. The vibrations of form 2, form 3, the saddle of hop 3 and the saddle of hop 5 were run separately, in 32 minutes on an H100, and aren't among its listed runs.", "lab_check": "This method missed its lab check. The main method differed from 11 measured barriers of a metal's own adatom, on faces of Al, Cu, Ir, Rh and W, by 22% on average (9 too high), and gave no value for 1 more. Our limit for passing is 20%. Vacancies, formation energies and compounds' faces are unchecked.", "our_tests": "In r²SCAN, on pure metals, larger slabs moved 47 defects' easiest barriers on average by 5% of their mean size (0.29 eV at most, and 8 by over 10%), their formation energies by 10% (0.22 eV, and 22), and 39 activation energies by 4% (0.28 eV, and 7). Denser k-points moved barriers and activation energies by under 1% on average, and δD's prefactor by up to twofold. Compounds' faces weren't tested so. A search can miss a lower form or route. ", "about": "As this defect travels it carries 1 Si atom the other way. A migration barrier is the highest saddle of the lowest route found on which the defect advances without end, over the lowest form that has the same atoms, which needn't lie on that route. How much it carries depends on its number too, so the activation energy adds its formation energy, with atoms taken from or given to the bulk. That is an effective energy at 300 °C, with the chemical potentials that the bulk's single defects set at the exact composition. δD is its number per area in equilibrium, with its vibrations' entropy, times its diffusion coefficient and an atom's volume, on a terrace with no steps or thermal expansion. Neither δD nor the activation energy is given where it forms for under 0.15 eV in this slab, since a face with so cheap a defect wouldn't stay in this form. Rates are from classical harmonic transition-state theory, with the forms in equilibrium with each other, and are poor for barriers under about 0.15 eV. All methods use r²SCAN's vibrations of all the free atoms, in which any mode under 0.6 THz counts as that, but for a saddle's unstable one. Diffusion is that of a walk on the listed hops. A hop with no prefactor of its own takes that of r²SCAN's limiting one, and a form with no vibrations of its own takes the entropy of r²SCAN's lowest. The walk's count of parallel paths can be threefold off. The temperatures stand for a working chip, an accelerated test and the hottest step in making its wiring, at zero pressure. The current's force isn't calculated here. Lengths are in Å, volumes in Å³, charges in e and moments in μB. Bader charges are rough, and are left out where the program found their basins unstable.", "search": {"about": "The potential tried hops of near atoms of either element into an empty site, and of two in a chain where one alone fell back. The defect had to stay within about 5 Å across, with at most three further misplaced atoms or empty sites, and no deeper than 1.6 Å, not counting any rise of the reconstruction. That width left out its displaced neighbours. It sought no saddle over 7 eV. r²SCAN screened the likely hops by single points, and refined the lowest routes by climbing-image elastic bands.", "on the potential": {"forms": 45, "elastic bands": 348}, "in r²SCAN": {"single points": 32, "relaxations": 5, "elastic bands": 7}}, "supercell": [[4.3764, -14.378, 0.0], [10.941, 7.189, 0.0], [0.0, 0.0, 25.0]], "top layers of the clean face, in r²SCAN": {"Si": {"mean Bader charge": -0.47}}, "forms, with energies over each method's lowest": [{"form": 1, "energy, eV": {"r²SCAN": 0.0, "PBEsol": 0.09, "RPBE": 0.0}, "in r²SCAN": {"parts": [{"part": "Si vacancy", "site's depth under the top": 0.0, "neighbours": {"Si": "1 at 2.54, 2 at 2.62, 1 at 2.66, 1 at 2.69"}, "neighbours in the perfect cell": {"Si": "3 at 2.56, 1 at 2.66, 1 at 2.70"}, "neighbours' mean Bader charges": {"Si": -0.61}}], "structure": {"elements, in order": "Si24La12Si41La18", "positions": [[4.3764, 1.552, 7.1868], [8.7528, 1.552, 7.1868], [8.7528, -10.6017, 7.8976], [8.7528, 3.7763, 7.8976], [6.5646, -9.5645, 8.229], [10.941, -9.5645, 8.229], [6.5646, -7.3402, 8.9397], [10.941, -7.3402, 8.9397], [10.941, -5.637, 7.1868], [4.3764, -12.826, 7.1868], [10.941, -3.4127, 7.8976], [4.3764, -10.6017, 7.8976], [8.7528, -2.3755, 8.229], [13.1292, -2.3755, 8.229], [8.7528, -0.1512, 8.9397], [13.1292, -0.1512, 8.9397], [2.1882, -5.637, 7.1868], [6.5646, -5.637, 7.1868], [2.1882, -3.4127, 7.8976], [6.5646, -3.4127, 7.8976], [10.941, 4.8135, 8.229], [4.3764, -2.3755, 8.229], [10.941, 7.0378, 8.9397], [4.3764, -0.1512, 8.9397], [8.7528, -7.7863, 6.5], [13.1292, -7.7863, 6.5], [6.5646, -12.3799, 9.6265], [6.5646, 1.9981, 9.6265], [10.941, -0.5973, 6.5], [4.3764, -7.7863, 6.5], [8.7528, -5.1909, 9.6265], [13.1292, -5.1909, 9.6265], [2.1882, -0.5973, 6.5], [6.5646, -0.5973, 6.5], [10.941, 1.9981, 9.6265], [4.3764, -5.1909, 9.6265], [4.3382, 0.313, 11.3113], [8.7889, 0.3007, 11.3287], [4.37, 2.5318, 12.0374], [8.7533, 2.5272, 12.0273], [6.5628, -10.8676, 12.4411], [6.5682, 3.5172, 12.3721], [6.5808, -8.6081, 12.9937], [10.9276, -8.6072, 12.987], [6.4611, -8.2207, 15.3859], [11.0128, -8.1381, 15.3738], [8.6147, 1.2251, 15.8877], [4.4828, 1.2757, 15.8823], [6.5523, 2.2305, 16.2424], [10.9031, -6.8613, 11.2994], [4.3997, -14.0598, 11.3073], [10.9423, -4.6419, 12.0372], [4.3908, -11.8349, 12.0317], [8.7594, -3.6788, 12.4301], [13.1434, -3.6298, 12.3358], [8.797, -1.4339, 13.0227], [13.1176, -1.3998, 12.984], [8.708, -1.0421, 15.3723], [13.2306, -0.9672, 15.3665], [13.0921, -7.4627, 16.6477], [4.2519, -13.1454, 16.0096], [11.0225, -5.8833, 15.9796], [13.1202, -4.9287, 16.2275], [2.1595, -6.8553, 11.2943], [6.5973, -6.8731, 11.3063], [2.1701, -4.6411, 12.041], [6.5761, -4.6528, 12.0212], [10.9207, 3.514, 12.4396], [4.3703, -3.6367, 12.3263], [10.9572, 5.7737, 13.0012], [4.3405, -1.4234, 12.9953], [10.8092, 6.1569, 15.4034], [4.4024, -0.9818, 15.3262], [4.3722, -7.4567, 16.6446], [6.4514, -5.9584, 16.0171], [2.2928, -5.9085, 16.021], [4.3791, -4.9178, 16.2012], [8.7516, -9.0843, 10.6428], [8.7534, 5.3004, 10.6275], [2.1628, 0.7656, 13.8442], [6.5625, 0.6599, 13.6088], [8.8427, -10.3056, 14.7915], [8.6481, 4.046, 14.8408], [10.9394, -1.8864, 10.6396], [4.381, -9.0756, 10.6223], [8.7395, -6.437, 13.8352], [13.123, -6.46, 13.5459], [11.0381, -3.1003, 14.7656], [4.3024, -10.3269, 14.8149], [2.1805, -1.8862, 10.6353], [6.5692, -1.8844, 10.624], [10.9364, 0.7693, 13.8582], [4.3786, -6.4564, 13.54], [2.244, -3.1164, 14.7761], [6.4945, -3.1543, 14.7576]]}}}, {"form": 2, "energy, eV": {"r²SCAN": 0.14, "PBEsol": 0.0, "RPBE": 0.0}, "in r²SCAN": {"parts": [{"part": "Si vacancy", "site's depth under the top": 0.7}], "its vibrations' entropy over form 1's, in k": 1.0, "its share of these defects at 300 °C": 0.12}}, {"form": 3, "energy, eV": {"r²SCAN": 0.23, "PBEsol": 0.08, "RPBE": 0.09}, "in r²SCAN": {"parts": [{"part": "Si vacancy", "site's depth under the top": 0.6}], "its vibrations' entropy over form 1's, in k": 1.4, "its share of these defects at 300 °C": 0.03}}, {"form": 4, "energy, eV": {"r²SCAN": 1.01, "PBEsol": 1.0, "RPBE": 0.85}, "in r²SCAN": {"parts": [{"part": "Si vacancy", "site's depth under the top": 0.6}, {"part": "Si vacancy", "site's depth under the top": 0.0}, {"part": "Si adatom", "height over the top": 0.47, "straight beneath": "Si, 8.9 down", "neighbours": {"Si": "1 at 2.34, 1 at 2.36", "La": "2 at 3.26"}}], "the parts' distances from each other": [5.71, 3.97, 3.34]}}, {"form": 5, "energy, eV": {"r²SCAN": 1.19, "PBEsol": 1.06, "RPBE": 0.97}, "in r²SCAN": {"parts": [{"part": "Si vacancy", "site's depth under the top": 0.6}, {"part": "Si vacancy", "site's depth under the top": 0.7}, {"part": "Si adatom", "height over the top": -0.28, "straight beneath": "La, 9.9 down", "neighbours": {"Si": "2 at 2.40", "La": "1 at 3.04"}}], "the parts' distances from each other": [4.57, 2.77, 2.8]}}], "hops, with energies likewise": [{"hop": 1, "from form": 2, "to form": 3, "moves": ["Si goes 2.39 Å, from Si's site to Si's site", "Si goes 2.35 Å, from Si's site to Si's site"], "saddle, eV": {"r²SCAN": 0.65, "PBEsol": 0.4, "RPBE": 0.4}}, {"hop": 2, "from form": 1, "to form": 3, "moves": ["Si goes 2.57 Å, from Si's site to Si's site"], "saddle, eV": {"r²SCAN": 0.86, "PBEsol": 0.82, "RPBE": 0.69}}, {"hop": 3, "from form": 5, "to form": 2, "moves": ["Si goes 2.75 Å, from off the sites to Si's site"], "saddle, eV": {"r²SCAN": 1.66, "PBEsol": 1.55, "RPBE": 1.41}, "r²SCAN Vineyard prefactor from form 1, THz": 61.0}, {"hop": 4, "from form": 3, "to form": 5, "moves": ["Si goes 2.79 Å, from Si's site to off the sites"], "saddle, eV": {"r²SCAN": 1.73, "PBEsol": 1.59, "RPBE": 1.47}, "r²SCAN Vineyard prefactor from form 1, THz": 74.0}, {"hop": 5, "from form": 3, "to form": 4, "moves": ["Si goes 3.33 Å, from Si's site to off the sites"], "saddle, eV": {"r²SCAN": 1.87, "PBEsol": 1.86, "RPBE": 1.65}, "r²SCAN Vineyard prefactor from form 1, THz": 52.0}, {"hop": 6, "from form": 1, "to form": 4, "moves": ["Si goes 3.97 Å, from Si's site to off the sites"], "saddle, eV": {"r²SCAN": 1.93, "PBEsol": 2.19, "RPBE": 1.8}, "r²SCAN Vineyard prefactor from form 1, THz": 16.0}], "directions": {"along [010]": {"the hops in one period of r²SCAN's route, each in some orientation and sense": [4, 3, 1], "limiting hop": {"r²SCAN": 4, "PBEsol": 4, "RPBE": 4}, "migration barrier, eV": {"r²SCAN": 1.73, "PBEsol": 1.59, "RPBE": 1.47, "spread": "0.26 eV, or 16% of their mean size"}, "form 1 isn't on this route, whose barrier from its own lowest form is, in eV": {"r²SCAN": 1.58, "PBEsol": 1.59, "RPBE": 1.47}, "activation energy, with its formation, eV": {"r²SCAN": 1.98, "PBEsol": 2.11, "RPBE": 1.85, "spread": "0.25 eV, or 13% of their mean size"}, "rates": {"r²SCAN unstable mode, i THz": 3.4, "r²SCAN Vineyard prefactor from form 1, in the fixed cell, THz": 74.0, "prefactor in a method with another limiting hop or lowest form, from r²SCAN's vibrations of those, as used, THz": {"PBEsol": 28.0}, "log10 of the passages over one such saddle each way, per second, over the number of defects in the lowest form": {"100 °C": {"r²SCAN": -9.5, "PBEsol": -8.1, "RPBE": -6.0, "spread": 3.5}, "300 °C": {"r²SCAN": -1.3, "PBEsol": -0.6, "RPBE": 0.9, "spread": 2.2}, "400 °C": {"r²SCAN": 0.9, "PBEsol": 1.5, "RPBE": 2.9, "spread": 2.0}}}, "log10 of the defect's own diffusion coefficient at 300 °C, in cm²/s": {"r²SCAN": -15.6, "PBEsol": -15.0, "RPBE": -13.9}, "log10 of δD, in cm³/s": {"100 °C": {"r²SCAN": -36.4, "PBEsol": -37.5, "RPBE": -34.6, "spread": 2.9}, "300 °C": {"r²SCAN": -27.1, "PBEsol": -27.8, "RPBE": -25.9, "spread": 1.9}, "400 °C": {"r²SCAN": -24.5, "PBEsol": -25.0, "RPBE": -23.5, "spread": 1.5}}, "limiting saddle, in r²SCAN": {"moving atoms": [{"element": "Si", "off the straight line": 0.31, "neighbours": {"Si": "1 at 2.29, 1 at 3.40", "La": "1 at 2.94"}, "Bader charge": -0.3}], "structure": {"elements, in order": "Si24La12Si41La18", "positions": [[4.3764, 1.552, 7.1868], [8.7528, 1.552, 7.1868], [8.7528, -10.6017, 7.8976], [8.7528, 3.7763, 7.8976], [6.5646, -9.5645, 8.229], [10.941, -9.5645, 8.229], [6.5646, -7.3402, 8.9397], [10.941, -7.3402, 8.9397], [10.941, -5.637, 7.1868], [4.3764, -12.826, 7.1868], [10.941, -3.4127, 7.8976], [4.3764, -10.6017, 7.8976], [8.7528, -2.3755, 8.229], [13.1292, -2.3755, 8.229], [8.7528, -0.1512, 8.9397], [13.1292, -0.1512, 8.9397], [2.1882, -5.637, 7.1868], [6.5646, -5.637, 7.1868], [2.1882, -3.4127, 7.8976], [6.5646, -3.4127, 7.8976], [10.941, 4.8135, 8.229], [4.3764, -2.3755, 8.229], [10.941, 7.0378, 8.9397], [4.3764, -0.1512, 8.9397], [8.7528, -7.7863, 6.5], [13.1292, -7.7863, 6.5], [6.5646, -12.3799, 9.6265], [6.5646, 1.9981, 9.6265], [10.941, -0.5973, 6.5], [4.3764, -7.7863, 6.5], [8.7528, -5.1909, 9.6265], [13.1292, -5.1909, 9.6265], [2.1882, -0.5973, 6.5], [6.5646, -0.5973, 6.5], [10.941, 1.9981, 9.6265], [4.3764, -5.1909, 9.6265], [4.3266, 0.3149, 11.3304], [8.7382, 0.3076, 11.2775], [4.3676, 2.5539, 12.0244], [8.7559, 2.5426, 12.0251], [6.5567, -10.8462, 12.4369], [6.5702, 3.5576, 12.3467], [6.5721, -8.6059, 13.0467], [10.9489, -8.6027, 12.99], [6.4711, -8.199, 15.4532], [11.049, -8.1784, 15.3754], [6.6555, -0.2803, 16.4368], [4.3704, 1.3628, 15.8232], [6.4969, 2.0767, 16.3548], [10.919, -6.8643, 11.2989], [4.4001, -14.0558, 11.3111], [10.9384, -4.6516, 12.0491], [4.3852, -11.8383, 12.0584], [8.7472, -3.6944, 12.4142], [13.129, -3.6364, 12.3482], [8.7581, -1.441, 13.0413], [13.1178, -1.4177, 13.0324], [8.7971, -0.7916, 15.3041], [13.1794, -0.8994, 15.4199], [13.1271, -7.4851, 16.6495], [4.2516, -13.1724, 16.0305], [11.0309, -5.9122, 15.9986], [13.1196, -4.9429, 16.2417], [2.1929, -6.8729, 11.2751], [6.5988, -6.8838, 11.3238], [2.1944, -4.6372, 12.0319], [6.5724, -4.6569, 12.0354], [10.9414, 3.5433, 12.4169], [4.3993, -3.6213, 12.3789], [10.9549, 5.7702, 13.0097], [4.3482, -1.4145, 13.0655], [10.8405, 6.1131, 15.4049], [4.4688, -0.9662, 15.4465], [4.371, -7.4821, 16.535], [6.5475, -5.8701, 15.8387], [0.7806, -6.574, 16.3303], [4.4085, -5.1221, 16.3377], [8.7445, -9.0718, 10.6484], [8.7585, 5.3011, 10.6306], [2.1539, 0.7607, 13.839], [6.565, 0.7349, 13.5148], [8.8135, -10.2885, 14.7484], [8.6579, 4.019, 14.826], [10.9337, -1.9017, 10.6349], [4.3943, -9.0798, 10.6387], [8.7617, -6.4249, 13.8185], [13.1343, -6.4571, 13.5572], [11.017, -3.0746, 14.8152], [4.265, -10.288, 14.8702], [2.1952, -1.8852, 10.6577], [6.5463, -1.8941, 10.6287], [10.9402, 0.7334, 13.5037], [4.3642, -6.4605, 13.546], [2.2851, -3.1998, 14.8158], [6.5605, -3.0854, 14.8508]]}}}, "across [010]": {"the hops in one period of r²SCAN's route, each in some orientation and sense": [6, 5, 2], "limiting hop": {"r²SCAN": 6, "PBEsol": 6, "RPBE": 6}, "migration barrier, eV": {"r²SCAN": 1.93, "PBEsol": 2.19, "RPBE": 1.8, "spread": "0.39 eV, or 20% of their mean size"}, "activation energy, with its formation, eV": {"r²SCAN": 2.19, "PBEsol": 2.71, "RPBE": 2.18, "spread": "0.52 eV, or 22% of their mean size"}, "rates": {"r²SCAN unstable mode, i THz": 2.2, "r²SCAN Vineyard prefactor from form 1, in the fixed cell, THz": 16.0, "prefactor in a method with another limiting hop or lowest form, from r²SCAN's vibrations of those, as used, THz": {"PBEsol": 5.9}, "log10 of the passages over one such saddle each way, per second, over the number of defects in the lowest form": {"100 °C": {"r²SCAN": -12.9, "PBEsol": -16.9, "RPBE": -11.1, "spread": 5.8}, "300 °C": {"r²SCAN": -3.8, "PBEsol": -6.5, "RPBE": -2.7, "spread": 3.8}, "400 °C": {"r²SCAN": -1.3, "PBEsol": -3.7, "RPBE": -0.3, "spread": 3.4}}}, "log10 of the defect's own diffusion coefficient at 300 °C, in cm²/s": {"r²SCAN": -18.2, "PBEsol": -20.9, "RPBE": -17.6}, "log10 of δD, in cm³/s": {"100 °C": {"r²SCAN": -40.0, "PBEsol": -46.4, "RPBE": -39.9, "spread": 6.5}, "300 °C": {"r²SCAN": -29.7, "PBEsol": -33.7, "RPBE": -29.6, "spread": 4.1}, "400 °C": {"r²SCAN": -26.8, "PBEsol": -30.2, "RPBE": -26.7, "spread": 3.5}}, "limiting saddle, in r²SCAN": {"moving atoms": [{"element": "Si", "off the straight line": 0.95, "neighbours": {"Si": "1 at 2.20, 1 at 3.71", "La": "1 at 3.00"}, "Bader charge": 0.09, "moment": 0.49}], "structure": {"elements, in order": "Si24La12Si41La18", "positions": [[4.3764, 1.552, 7.1868], [8.7528, 1.552, 7.1868], [8.7528, -10.6017, 7.8976], [8.7528, 3.7763, 7.8976], [6.5646, -9.5645, 8.229], [10.941, -9.5645, 8.229], [6.5646, -7.3402, 8.9397], [10.941, -7.3402, 8.9397], [10.941, -5.637, 7.1868], [4.3764, -12.826, 7.1868], [10.941, -3.4127, 7.8976], [4.3764, -10.6017, 7.8976], [8.7528, -2.3755, 8.229], [13.1292, -2.3755, 8.229], [8.7528, -0.1512, 8.9397], [13.1292, -0.1512, 8.9397], [2.1882, -5.637, 7.1868], [6.5646, -5.637, 7.1868], [2.1882, -3.4127, 7.8976], [6.5646, -3.4127, 7.8976], [10.941, 4.8135, 8.229], [4.3764, -2.3755, 8.229], [10.941, 7.0378, 8.9397], [4.3764, -0.1512, 8.9397], [8.7528, -7.7863, 6.5], [13.1292, -7.7863, 6.5], [6.5646, -12.3799, 9.6265], [6.5646, 1.9981, 9.6265], [10.941, -0.5973, 6.5], [4.3764, -7.7863, 6.5], [8.7528, -5.1909, 9.6265], [13.1292, -5.1909, 9.6265], [2.1882, -0.5973, 6.5], [6.5646, -0.5973, 6.5], [10.941, 1.9981, 9.6265], [4.3764, -5.1909, 9.6265], [4.338, 0.3054, 11.3126], [8.7725, 0.3062, 11.3143], [4.3602, 2.5237, 12.0308], [8.7395, 2.5312, 12.0171], [6.554, -10.8821, 12.419], [6.5507, 3.5155, 12.3726], [6.5659, -8.6318, 13.0347], [10.9311, -8.6062, 12.9763], [6.5652, -8.076, 15.3029], [11.0146, -8.1373, 15.3585], [8.6032, 1.2296, 15.8778], [4.4686, 1.2699, 15.878], [6.54, 2.2287, 16.2353], [10.9032, -6.8589, 11.2943], [4.3973, -14.0616, 11.3046], [10.9517, -4.6337, 12.0227], [4.3858, -11.8379, 12.0191], [8.7744, -3.676, 12.4129], [13.1432, -3.6078, 12.3389], [8.8066, -1.4286, 13.0026], [13.153, -1.3817, 13.0279], [8.7215, -1.0304, 15.3493], [13.2266, -0.9572, 15.4314], [13.0832, -7.4616, 16.6384], [4.2441, -13.1459, 16.011], [11.0134, -5.8827, 15.9619], [13.1124, -4.9265, 16.2253], [2.1767, -6.8538, 11.3185], [6.5889, -6.8875, 11.3152], [2.1672, -4.6312, 12.0309], [6.5881, -4.6738, 12.0378], [10.911, 3.5247, 12.417], [4.3637, -3.6266, 12.3473], [10.9466, 5.7742, 13.0023], [4.3192, -1.4131, 13.0062], [10.8029, 6.1565, 15.4047], [4.4023, -0.9945, 15.3498], [4.4631, -7.736, 16.4791], [6.0426, -4.4813, 17.3013], [2.0018, -5.8663, 15.9818], [4.1686, -5.3841, 16.5733], [8.7451, -9.087, 10.6452], [8.7506, 5.3045, 10.6247], [2.16, 0.7635, 13.8409], [6.5562, 0.6622, 13.6022], [8.8137, -10.2984, 14.7938], [8.6428, 4.0448, 14.8373], [10.9529, -1.8744, 10.6406], [4.3866, -9.0729, 10.6208], [8.782, -6.4508, 13.7783], [13.124, -6.4534, 13.5415], [11.0424, -3.0943, 14.7587], [4.3341, -10.3268, 14.8053], [2.1784, -1.8846, 10.6296], [6.5617, -1.8909, 10.6261], [10.9116, 0.7834, 13.8017], [4.4022, -6.4091, 13.6256], [2.2068, -3.1169, 14.7623], [6.5195, -3.0794, 14.6884]]}}}}, "for reference, copper's vacancy on (111), calculated alike": {"migration barrier, eV": {"r²SCAN": 0.74, "PBEsol": 0.75, "RPBE": 0.63}, "activation energy, with its formation, eV": {"r²SCAN": 1.61, "PBEsol": 1.68, "RPBE": 1.35}}, "doubts": ["Some of these results are doubtful; see the notes after them."], "notes_on_the_results": {"doubts": ["The search found other magnetic states, lower by up to 0.05 eV in r²SCAN. Their energies are used, but their structures weren't relaxed again. r²SCAN tends to overstate metals' magnetism.", "In r²SCAN the Si adatom on (101) forms for under 0.15 eV, so in equilibrium this face wouldn't stay in this form."]}, "run_times": ["r²SCAN relaxation of the crystal, and its stresses in each functional, in the DFT code (6 atoms): 198 s on 16 vCPUs (AMD EPYC).", "r²SCAN relaxation of the clean face in the DFT code (32 atoms): 76 s on 16 vCPUs (Intel Xeon).", "r²SCAN relaxation, 6 runs (95 to 96 atoms): 10 to 14 s each on one H100.", "r²SCAN single point, with a search for lower electronic states, in the DFT code, 12 runs (95 to 96 atoms): 19 to 39 s each on one H100.", "PBEsol single point, with a search for lower electronic states, in the DFT code, 12 runs (95 to 96 atoms): 14 to 18 s each on one H100.", "RPBE single point, with a search for lower electronic states, in the DFT code, 12 runs (95 to 96 atoms): 14 to 21 s each on one H100.", "r²SCAN vibrations in the DFT code (96 atoms): 155 s on one H100.", "search for forms and paths on a learned potential (95 atoms): 1,981 s on 16 vCPUs (AMD EPYC).", "r²SCAN single points on proposed structures in the DFT code, 7 runs (95 atoms): 12 to 19 s each on one H100.", "r²SCAN climbing-image elastic band in the DFT code, 7 runs (95 atoms): 29 to 44 s each on one H100.", "r²SCAN vibrations, for some of the atoms, in the DFT code, 12 runs (95 atoms): 108 to 127 s each on one H100.", "search for forms and paths on a learned potential (95 atoms): 1,705 s on 32 vCPUs (Intel Xeon)."]}